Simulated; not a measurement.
{"formula": "CuMg2GaSe4", "space_group": "I-42m", "property": "point defect", "of": {"defect": "Si on Ga's site"}, "method": {"name": "r²SCAN supercell at one k-point, searched from several starting structures in PBEsol, corrected for its size, and set against HSE06's band edges", "program": "VASP 6.6.1, with our DFT code for the band edges and the permittivity, and pydefect 0.10.1 for the correction"}, "notes": ["Charges from +1 to −1 were calculated, in a supercell of 48 atoms whose images lie 10.8 Å apart. There, at one mean-value k-point, away from Γ, VASP relaxed twelve defect structures with PBEsol, and then, with r²SCAN, the best at each charge that the defect held. A relaxation stops, often at its first step in the second functional, once it is predicted to gain under 4 meV more in the first or 8 meV in the second, and that gain is counted. One that runs out of steps may have up to 50 meV left. The size correction (after Kumagai and Oba) uses a static permittivity of 8.4 to 8.6 by axis.", "Only the nearest neighbours are listed, so longer bonds may be left out.", "The remaining notes are on the crystal's structure and ground state.", "r²SCAN puts Cu's and Ag's filled d levels too high, so such a compound's gap is typically 0.6 to 1.1 eV too narrow, and can close."], "caution": "Some of these results are doubtful; see the notes after them.", "values": {"host_band_gap_eV": 2.21, "stable_charges": [1, -1], "further_charges_may_be_stable": true, "transition_levels": [{"charges": "+1/-1", "above_valence_band_eV": 2.07, "below_conduction_band_eV": 0.15}], "formation_energy_with_fermi_level_at_valence_band_top_eV": {"+1": -0.5, "0": 1.58, "-1": 3.64}, "formation_energy_with_fermi_level_in_mid_gap_eV": 0.61, "growth_for_these_energies": {"favours_the_defect": "most", "chemical_potentials_from_elements_at_0_K_eV": {"Si": -0.53, "Ga": -1.12}, "in_equilibrium_with": ["the phases into which the crystal would decompose, in its place", "elemental Cu", "solid MgSe from the Materials Project", "solid CuGaSe₂ from the Materials Project", "solid Mg₂SiSe₄ from the Materials Project"]}, "capture_of_a_carrier": {"charge_before": -1, "captures": "hole", "zero_phonon_line_eV": 2.06, "relaxation_energy_eV": 1.02, "mean_phonon_energy_meV": null, "huang_rhys_factor": null, "classical_barrier_to_nonradiative_capture_eV": null, "emission_peak_if_radiative_eV": 1.04, "emission_width_at_300_K_eV": 0.55}}, "structure": {"cell": {"a": 5.779, "c": 11.509}, "sites": [["Cu", "2a", 0, 0, 0], ["Mg", "4d", 0, 0.5, 0.25], ["Ga", "2b", 0, 0, 0.5], ["Se", "8i", 0.2481, 0.2481, 0.3837]], "relaxed_in": "r²SCAN", "starting_structure": "a calculated one, made by putting other elements into a structure from the Materials Project or the Crystallography Open Database and relaxing it with the learned potential PET-OMat"}, "ground_state": {"method": "r²SCAN", "program": "our DFT code", "energy_above_hull_meV_per_atom": 30, "magnetic_order": "none"}, "notes_on_the_results": {"notes": ["Aligned by the mean electrostatic potential, HSE06's valence-band top lies 0.66 eV below r²SCAN's, and its conduction-band bottom 0.13 eV above r²SCAN's, whose gap is 1.43 eV with the supercell's settings. Unless it is said below, a deep level stays put while those edges move, so its depth changes by that edge's shift.", "The level (+1/−1) takes more than one electron at once, but there the charge 0 lies 0.01 eV higher, so near that a negative U isn't shown.", "At a charge of +1, it has 4 Se at 2.32 Å, where Ga had 4 Se at 2.43 Å. At a charge of −1, it has 3 Se at 2.39 to 2.46 Å and 1 Cu at 2.83 Å, where Ga had 4 Se at 2.43 Å (of which 1 Se is now 3.94 Å away), and lies 1.6 Å off the site.", "These energies put the crystal 30 meV per atom above its competing phases of other formulas, so it is taken as level with them, which narrows the chemical potentials' range or fixes them.", "At a charge of −1 the defect can capture a hole from the valence-band top, which frees 2.06 eV. The atoms then rearrange, by 8.9 amu^½ Å in mass-weighted distance, and give 1.02 eV to phonons, so the emission peaks at 1.04 eV. Of that relaxation, 0.07 eV is the correction for the cell's size, mostly for the ions' polarisation beyond it. The motion and its forces are only those within the cell. An atom moves by 1.5 Å or more, so that distance is too long if a like site lies nearer. By the forces that set off that motion, the phonons' mean energy is 13 meV, and so the Huang–Rhys factor is 79. That makes the band 0.27 eV wide at half its height in the cold, and 0.55 eV at 300 K. The two states' parabolas cross 0.26 eV up, which is the classical barrier to capture without light. Any error in HSE06's gap passes into these energies. This capture is at the level (0/−1), 2.06 eV above the valence-band top and 0.15 eV below the conduction-band bottom. That isn't among the levels above, since the state at a charge of 0 misses being stable by 0.01 eV where it comes nearest. In that state, with one unpaired electron and 59% of the atoms' spin on one Si and two Se, it has 4 Se at 2.43 to 2.47 Å, where Ga had 4 Se at 2.43 Å. One pair of parabolas doesn't describe so long a move, so the phonons' energy, the Huang–Rhys factor and the barrier can't be trusted. In our tests in GaN, this method's emission peaks were 0.15 to 0.9 eV too low.", "These further numbers aren't settled. At a charge of 0 the search for a trapped electron found one that is bound by 0.37 eV, but only 24% of it lies on its leading atom. The distortion that traps the electron costs 0.52 eV, so that its light would peak at 1.33 eV.", "With the Fermi level less than 0.50 eV above the valence-band top its energy is below zero, so it would form until it had pushed the Fermi level back."], "on_the_method": {"known_error": "Twenty donors' levels were 0.15 eV from measured ones on average, but the seven deeper than 0.1 eV were 0.4 off and the worst 1.4; formation energies were 0.5 eV off for Schottky and Frenkel pairs, nearly all in halides, and a like calculation of neutral oxygen vacancies was 0.8 eV off."}}, "run_times": {"this_property": ["Our DFT code, r²SCAN single point (8 atoms, 75 k-points): 12 s on 4 vCPUs (Intel Xeon Platinum 8488C).", "Our DFT code, HSE06 single point with band energies (8 atoms, 75 k-points, bands at 2 k-points): 62 s on 16 vCPUs (AMD EPYC).", "Our DFT code, r²SCAN single point with band energies (8 atoms, 5×5×5 k-mesh, bands at 4 k-points): 7 s on 4 vCPUs (Intel Xeon 6975P-C).", "Our DFT code, r²SCAN DFPT Γ-point phonons, permittivity and Born charges with their ground state (8 atoms, 147 k-points, further k-points of its own for the field's response): 2.2 min on 4 vCPUs (Intel Xeon 6975P-C).", "pydefect, finite-size charge corrections, 15 runs: 1 to 3 s each on 4 vCPUs, summing to 27 s.", "Its runs, timed or not, include those on the perfect crystal, and any on an element, but not those behind its hull of competing phases."]}}